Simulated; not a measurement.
{"formula": "SrTiO3", "space_group": "I4/mcm", "property": "electronic permittivity and Born charges", "method": {"name": "HSE06 perturbation theory, with the ions held, on the structure from r²SCAN", "program": "dft", "known_error": "In our tests of HSE06 on 19 crystals without moments, the electronic permittivity was typically 2% from the measured one, and at worst 35% too low."}, "notes": ["The indices and the reflectance, at normal incidence, hold well below the gap and above the vibrations, and the polarisability is by Clausius and Mossotti's relation. A single permittivity is a mean over directions, and the single index and the reflectance follow from the mean electronic permittivity. The principal indices are listed lowest first, and the birefringence is their spread.", "Tensors have x along a and y in the plane of a and b, and a Born tensor is that of the atom at its site's listed position, with a row for each direction of the field. An element's sites are numbered in the structure's order.", "The remaining notes are on the crystal's structure and ground state.", "The gap in r²SCAN is typically 20 to 30% too narrow, by our tests."], "caution": "Some of these results are doubtful; see the notes after them.", "structure": {"cell": {"a": 5.518, "c": 7.827}, "sites": [["Sr", "4b", 0, 0.5, 0.25], ["Ti", "4c", 0, 0, 0], ["O", "4a", 0, 0, 0.25], ["O", "8h", 0.2333, 0.7333, 0]], "relaxed_in": "r²SCAN", "starting_structure": "a calculated one from the Materials Project"}, "values": {"electronic_permittivity": 5.08, "refractive_index": 2.25, "principal_refractive_indices": [2.254, 2.254, 2.256], "birefringence": 0.003, "reflectance_below_the_gap": 0.149, "electronic_polarisability_Å3_per_formula_unit": 8.2, "electronic_permittivity_tensor": [[5.08, 0, 0], [0, 5.08, 0], [0, 0, 5.09]], "born_charges_e": [{"site": "Sr", "mean": 2.52, "tensor": [[2.51, 0, 0], [0, 2.51, 0], [0, 0, 2.54]]}, {"site": "Ti", "mean": 6.87, "tensor": [[6.87, -0.2, 0], [0.2, 6.87, 0], [0, 0, 6.87]]}, {"site": "O1", "mean": -3.13, "tensor": [[-1.94, 0, 0], [0, -1.94, 0], [0, 0, -5.51]]}, {"site": "O2", "mean": -3.13, "tensor": [[-3.72, 1.78, 0], [1.78, -3.72, 0], [0, 0, -1.95]]}]}, "measured": ["The measured electronic permittivity is 5.1, for light of 0.9 eV, at 300 K, by ellipsometry, on a single crystal, for the crystal whose published structure has space group Pm-3m (Rössle et al., arXiv:1309.1245, 2013).", "The measured refractive index is 2.264, for light of 2,000 nm, by minimum deviation in a prism, on a single crystal, for the crystal whose published structure has space group Pm-3m (Bond, Journal of Applied Physics, 1965).", "An index that is measured with visible or near-infrared light lies above its long-wavelength limit, and the more so the nearer the light is to the gap.", "Measured on SrTiO3 (Pm-3m): electronic permittivity 6.1 (refractive index squared).", "Measured on SrTiO3 (Pm-3m): electronic permittivity 6.1 (from refractive index squared).", "Measured on SrTiO3 (perovskite, Pm-3m): electronic permittivity 5.2.", "Measured on SrTiO3 (Pm-3m): refractive index 2.49 (average index).", "Measured on SrTiO3 (Pm-3m): refractive index 2.49 (average index, visible).", "Measured on SrTiO3 (Pm-3m): refractive index 2.4028 (at 600 nm).", "Measured on SrTiO3 (phase not stated): size of the birefringence 0.0024 (single crystal, fully 18O-substituted, approximate low-temperature maximum, under 1.40 kV/cm along [110], rotating analyzer).", "Measured on SrTiO3 (phase not stated): size of the birefringence 0.001 (single crystal, 99% 18O-substituted, ferroelectric, approximate low-temperature maximum, zero field, rotating analyzer)."], "ground_state": {"method": "r²SCAN", "program": "dft", "energy_above_hull_meV_per_atom": 0, "magnetic_order": "none"}, "notes_on_the_results": {"notes": ["The structure's stability wasn't tested in HSE06. In r²SCAN a vibration at Γ is imaginary, at 88i cm⁻¹."]}, "run_times": {"this_property": ["HSE06 single point (10 atoms, 75 k-points): 9 s on 16 vCPUs (AMD EPYC).", "HSE06 DFPT permittivity and Born charges with their ground state (10 atoms, 75 k-points, 144-point k-mesh for the field's response in a reduced basis, 3×3×3 k-mesh for the exact exchange in that response): 15 min on 32 vCPUs (AMD EPYC).", "Together these used 7.8 vCPU-hours."]}}